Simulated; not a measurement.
{"formula": "RbBiMo2O8", "space_group": "P2_1/c", "property": "relaxed structure and formation energy", "method": {"name": "r²SCAN", "program": "dft", "known_error": "On oxides and halides in our tests, it missed measured formation enthalpies by 0.07 eV per atom and volumes by 1% on average. Its competing phases and elements may have used any of our builds. Put on one zero, their energies agreed within 0.13 meV per atom in nine of ten, but about one magnetic run in fifty ended in another state."}, "notes": ["A learned potential took the relaxation's first steps, and DFT finished it. No distortion of lower symmetry was looked for, except any that an order of spins or orbitals brings, so the crystal may be unstable against one.", "The values with spin–orbit coupling rest on a further run, with no atom moved. All the others leave it out. In our tests on four compounds of Pb, formation energies lay 0.12 eV per atom below measured enthalpies on average without the coupling, and 0.03 below with it.", "The hull is built from a list of measured and predicted phases of these elements, in the same method. Most of those were relaxed by a learned potential and then loosely by DFT, which in a few left the potential's cell as it was.", "In our tests the cohesive energies of 22 transition metals missed by 0.4 eV per atom on average, and a compound carries its elements' errors in proportion.", "Without spin–orbit coupling, which lowers free atoms of Tl, Pb, Bi and Po, the cohesive energy is too high.", "A label such as Mo1 counts that element's sites, in the structure's order.", "The formation energy is relative to bcc Rb, rhombohedral Bi, bcc Mo and O₂ molecules.", "Our list of phases has no other structure of this formula, so none was compared.", "With spin–orbit coupling a gap in r²SCAN is usually too narrow, so it needn't be nearer the real one than the gap without."], "caution": "Some of these results are doubtful; see the notes after them.", "values": {"formation_energy_eV_per_atom": -2.056, "energy_above_hull_meV_per_atom": 0, "cohesive_energy_eV_per_atom": 5.14, "band_gap_eV": 3.27, "gap_is_direct": true, "least_direct_gap_eV": 3.27, "density_g_per_cm3": 5.48, "volume_Å3_per_atom": 15.52, "magnetic_order": "none", "formation_energy_with_spin_orbit_eV_per_atom": -2.01, "band_gap_with_spin_orbit_eV": 3.01, "least_direct_gap_with_spin_orbit_eV": 3.01, "dimensions_of_bonding": 3, "is_polar": false, "nearest_neighbours_Å": {"Mo–O": 1.71, "Bi–O": 2.26, "Rb–O": 2.83}, "neighbours": {"Rb": "8 O at 2.83 to 3.10 Å [1 more O at 3.70 Å]", "Bi": "8 O at 2.26 to 2.74 Å [BiO₈ triangular dodecahedron]", "Mo1 and Mo2": "4 O at 1.71 to 1.88 Å [MoO₄ tetrahedron, angles 104 to 123°]", "O1, O2 and O4": "1 Mo at 1.71 to 1.75 Å and 2 Rb at 2.83 to 3.10 Å", "O3 and O6": "1 Mo at 1.79 to 1.81 Å, 1 Bi at 2.26 to 2.33 Å (Mo–O–Bi 125 to 137°) and 1 Rb at 2.94 to 2.95 Å", "O5, O7 and O8": "1 Mo at 1.79 to 1.88 Å and 2 Bi at 2.37 to 2.74 Å"}, "shortest_distances_of_other_pairs_Å": {"Bi–Mo": 3.62, "Mo–Mo": 3.64, "Rb–Mo": 3.99, "Rb–Rb": 4.0}, "lowest_mixture_of_other_formulas": [{"formula": "Rb2Mo3O10", "space_group": "C2/c", "share_of_atoms": 0.625, "formation_energy_eV_per_atom": -2.211, "structure_is_from": "the Materials Project"}, {"formula": "Bi2MoO6", "space_group": "Pca2_1", "share_of_atoms": 0.375, "formation_energy_eV_per_atom": -1.745, "structure_is_from": "the Materials Project"}], "energy_above_that_mixture_meV_per_atom": -20}, "structure": {"cell": {"a": 11.7, "b": 12.078, "c": 5.275, "beta": 92.16}, "sites": [["Rb", "4e", 0.1194, 0.1256, 0.4837], ["Bi", "4e", 0.3796, 0.6225, 0.993], ["Mo", "4e", 0.1577, 0.6462, 0.499], ["Mo", "4e", 0.3852, 0.1135, 0.9784], ["O", "4e", 0.0626, 0.7256, 0.6716], ["O", "4e", 0.0806, 0.5526, 0.3182], ["O", "4e", 0.2323, 0.5631, 0.7392], ["O", "4e", 0.2767, 0.195, 0.0852], ["O", "4e", 0.2765, 0.7094, 0.317], ["O", "4e", 0.3223, 0.0261, 0.7386], ["O", "4e", 0.4497, 0.0387, 0.2453], ["O", "4e", 0.4944, 0.1974, 0.8474]], "relaxed_in": "r²SCAN", "before_relaxation": {"source": "a calculated one from the Materials Project", "space_group": "P2_1/c", "cell": {"a": 11.819, "b": 12.313, "c": 5.378, "beta": 92.21}, "sites": [["Rb", "4e", 0.1216, 0.1245, 0.4833], ["Bi", "4e", 0.3793, 0.6243, 0.991], ["Mo", "4e", 0.1581, 0.6458, 0.4958], ["Mo", "4e", 0.3874, 0.1131, 0.9766], ["O", "4e", 0.0603, 0.7264, 0.6576], ["O", "4e", 0.0814, 0.5515, 0.3155], ["O", "4e", 0.2305, 0.5644, 0.7423], ["O", "4e", 0.278, 0.1957, 0.0776], ["O", "4e", 0.2778, 0.7099, 0.3157], ["O", "4e", 0.3238, 0.0249, 0.741], ["O", "4e", 0.4492, 0.0403, 0.2484], ["O", "4e", 0.4989, 0.196, 0.8446]]}}, "notes_on_the_results": {"notes": ["Through its 8 O, Bi shares edges with 3 Bi, and corners with 8 Mo. Through its 4 O, Mo1 shares corners with 3 Bi. Through its 4 O, Mo2 shares corners with 5 Bi. That count leaves out Rb.", "The relaxed crystal is itself among the listed phases, one from the Materials Project, and the Materials Project or the COD lists a sample in its space group.", "No moments survive from a start with parallel spins.", "The band gap is direct, at a point near k = (0.02, 0, 0.43). Here k is in the reciprocal axes of the conventional cell.", "Its band edges weren't searched for again with spin–orbit coupling, so its gap with that may be too wide.", "Without spin–orbit coupling, a wide gap in r²SCAN of an oxide of Bi is typically within about 10% of the measured edge of absorption."]}, "run_times": {"relaxation_and_ground_state": ["The learned potential PET-MAD, first guess at the structure, which DFT may not use (48 atoms): 19 s on 4 vCPUs (AMD EPYC).", "r²SCAN single point, 2 runs (48 atoms): 20 s (63 k-points) and 26 s (12 k-points, spin-polarised) on 16 vCPUs (AMD EPYC).", "r²SCAN single point (48 atoms, 8 k-points): 24 s on 4 vCPUs (AMD EPYC).", "r²SCAN relaxation (48 atoms, 12 k-points, 7 steps): 24 s on 16 vCPUs (AMD EPYC).", "r²SCAN single point with band energies, 3 runs (48 atoms, 12 k-points): from 34 s (bands at 36 k-points) to 39 s (bands at 63 k-points) on 16 vCPUs (AMD EPYC), summing to 1.8 min.", "r²SCAN+SOC single point with band energies (48 atoms, 8 k-points, bands at 13 k-points): 31 s on 16 vCPUs (AMD EPYC).", "Together these used 59 vCPU-minutes."]}}